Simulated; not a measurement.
{"material": "amorphous SiO₂/largely crystalline HfO₂ with an oxide layer of 50% P and 50% Tc", "family": "dipole layers between amorphous silica and largely crystalline hafnia", "design": {"dopant": "P", "codopant": "Tc", "share": 50}, "added_cations_1e14_per_cm2": {"P": 3.63, "Tc": 3.63}, "method": "Learned potentials made this structure. NEP89 quenched the two films, and PET-MAD relaxed them, and then, with every mass set to 25 u, melted the middle of the stack at 5000 K, held it at 3200 K for 4.5 ps, cooled it to 1400 K in 9 ps and then to 100 K, and relaxed it. r²SCAN at 500 eV (PAW, Γ point, dipole correction) then relaxed it for up to 12 steps, towards 0.12 eV/Å. Atoms tagged 0 stayed where the potentials put them, and those tagged 2 moved as one body. The undoped stacks' and crystalline oxides' values were calculated beforehand in the DFT code, with the same PAW files. A threshold shift is the vacuum step of a blank, which is the same stack with a layer of HfO₂, less this stack's. In trials with P alone, no chain of bonds joined the silica to the hafnia in 3 of 16 cells. The shift of such a cell is that of two separate faces with the oxide between them, and not of a bonded gate stack. In trials with Tc alone, no chain of bonds joined the silica to the hafnia in 8 of 11 cells. The shift of such a cell is that of two separate faces with the oxide between them, and not of a bonded gate stack.", "check_against_measurements": "This method missed its check: for six elements, differences between mean shifts were 0.32 V off, where 0.25 was allowed and predicting no change gives 0.44. That supports a large change's direction, and not its size. The other quantities are unchecked. No measured shift was compared for P. No measured shift was compared for Tc.", "limits": "There is no silicon channel, gate metal or fixed charge, and the layer was put at the interface by hand. The potentials have no explicit long-range electrostatics. PET-MAD's energies favour large dipoles more than r²SCAN's do, so it probably exaggerates differences between layers. The slab's free faces can set its gap. The melt's height is fixed by an assumed volume for each oxide, which the added thickness mostly repeats.", "note": "This is one small glass. Its step scatters from glass to glass by 0.6 to 1.2 V, depending on the layer, so only the mean of many is a prediction. A state's shares are as the DFT code divides it among the atoms, and another division would give other shares.", "zero_of_the_shifts": "The blank only adds HfO₂ to HfO₂, which should shift nothing, yet its vacuum step lies 0.26 ± 0.05 V from that of the stack with no layer, for an unknown cause. So the zero of these shifts is unsure by about that much, and those from the blank were mostly more negative than the measured ones.", "left_out_of_the_mean_because": "the gap was under 0.2 eV", "r2SCAN": {"vacuum_step_hafnia_less_silica_eV": -2.985, "slab_gap_eV": 0.067, "highest_filled_state_shares": {"O": 0.97, "Si": 0.03, "Hf": 0.0, "P": 0.0, "Tc": 0.0}, "lowest_empty_state_shares": {"O": 0.47, "Si": 0.0, "Hf": 0.03, "P": 0.0, "Tc": 0.5}, "threshold_shift_V": 1.435, "largest_force_left_eV_per_angstrom": 0.104, "dopants": {"P": {"effective_coordination_number": 3.84, "oxygen_bond_angstrom": 1.537, "share_of_its_oxygens_on_Si": 0.0, "share_of_its_oxygens_on_Hf": 0.6}, "Tc": {"effective_coordination_number": 4.05, "oxygen_bond_angstrom": 1.747, "share_of_its_oxygens_on_Si": 0.0, "share_of_its_oxygens_on_Hf": 0.42}}, "Si_O_Si_bridges": 48, "oxygens_on_one_Si": 0, "O_O_bonds": 0}, "structure_from_the_learned_potentials": {"cell_angstrom": [10.5, 10.5, 32.0], "elements": "O O Si O O O O O O O Si O O O Si Si O O Si Si O O Si Si O O Si O Si Si O Si Si Si Si Si O Si Si O Si O Si O O O O O Si O O O O O O Si O O O O O O O Si O O Si O O O O O Hf O O Hf O O O O O Hf Hf Hf O Hf O O O O Hf O O O Hf O O Hf Hf O O O O O O O Hf O O O Hf Hf Hf O O O O O O O O Hf O O O Hf Hf Hf O Hf O Hf O O Hf O O O O Hf Hf Hf O O P O Tc O O O O P O O O O P O O O O O O P O O O O O O Tc Tc O O O Tc", "tags": "01011101001011010000100101111100011100000000010100001111011111011111100021121221221111222221221111221121121221112112212122112112122221121122122111111111111111111111111111111111", "positions_angstrom": [[8.918, 8.432, 8.646], [2.974, 10.118, 12.543], [9.775, 1.052, 7.412], [7.884, 10.279, 10.442], [9.643, 8.283, 11.08], [5.417, 0.692, 11.324], [4.837, 8.443, 8.244], [9.844, 6.584, 13.219], [6.283, 1.078, 8.86], [0.777, 1.049, 6.825], [6.653, 7.973, 12.222], [5.702, 6.305, 5.816], [0.876, 10.443, 11.02], [4.826, 6.61, 10.22], [7.134, 6.383, 6.688], [1.331, 10.257, 12.58], [3.78, 4.45, 5.561], [2.109, 9.531, 5.7], [1.842, 8.138, 6.542], [5.511, 2.351, 8.214], [7.999, 8.435, 13.068], [2.535, 3.349, 7.515], [4.111, 5.93, 6.212], [7.886, 3.918, 10.666], [6.579, 3.515, 7.992], [0.338, 9.088, 13.189], [0.514, 1.279, 10.196], [3.953, 5.051, 12.028], [9.6, 8.115, 12.697], [8.411, 8.756, 10.138], [4.159, 5.885, 7.835], [8.142, 3.76, 7.714], [2.794, 3.078, 9.084], [0.775, 2.589, 12.726], [2.48, 4.553, 11.577], [10.187, 5.143, 12.55], [8.94, 2.442, 7.113], [2.239, 0.499, 6.398], [9.228, 8.556, 7.056], [8.087, 7.658, 6.286], [5.133, 6.892, 8.679], [8.111, 5.044, 6.689], [3.501, 2.99, 6.25], [4.367, 2.756, 9.283], [4.866, 2.257, 6.74], [10.487, 2.356, 11.292], [2.849, 6.98, 5.893], [6.408, 4.594, 10.803], [3.508, 9.333, 8.574], [3.264, 0.193, 7.68], [6.653, 6.576, 8.23], [2.259, 8.384, 8.111], [7.135, 7.893, 10.648], [1.13, 5.433, 11.825], [2.264, 3.144, 12.362], [4.325, 9.974, 11.61], [0.204, 7.961, 6.598], [2.463, 4.367, 9.967], [7.535, 2.329, 10.889], [6.125, 6.481, 12.571], [5.315, 8.892, 12.313], [0.955, 1.132, 13.402], [8.663, 4.085, 9.225], [6.77, 0.965, 10.431], [3.658, 9.642, 10.146], [8.888, 4.697, 11.675], [5.338, 5.64, 11.426], [1.872, 1.841, 9.532], [10.479, 3.804, 13.476], [9.102, 10.183, 6.803], [2.8, 1.732, 5.468], [9.939, 0.973, 9.032], [10.354, 7.995, 26.106], [5.119, 2.655, 22.567], [9.437, 2.242, 17.596], [6.854, 2.748, 26.108], [5.357, 0.96, 19.044], [1.607, 4.041, 26.48], [3.354, 1.272, 24.719], [5.012, 7.918, 22.777], [10.352, 9.247, 24.522], [3.354, 2.746, 26.106], [8.869, 1.337, 21.228], [10.436, 9.172, 22.419], [0.236, 0.235, 21.099], [8.833, 6.535, 21.199], [8.604, 1.602, 26.532], [3.354, 6.523, 24.72], [6.855, 6.522, 24.72], [8.602, 9.291, 26.48], [8.604, 5.41, 25.008], [4.996, 5.18, 22.833], [10.355, 6.525, 24.716], [1.603, 1.6, 26.53], [5.005, 6.527, 21.252], [1.538, 1.646, 19.093], [3.803, 7.523, 16.396], [10.46, 4.001, 22.343], [3.354, 7.996, 26.107], [5.103, 1.6, 26.532], [1.014, 7.966, 15.861], [1.46, 8.208, 21.552], [10.353, 1.274, 24.72], [6.487, 9.863, 20.713], [5.866, 5.272, 15.902], [5.104, 6.85, 26.532], [6.646, 10.082, 18.607], [6.853, 9.246, 24.524], [10.353, 3.997, 24.526], [6.872, 7.202, 21.289], [6.872, 8.864, 22.429], [3.34, 3.766, 22.432], [6.855, 7.995, 26.107], [8.094, 5.817, 19.34], [5.502, 8.876, 17.547], [5.1, 4.041, 26.481], [8.6, 4.042, 26.482], [1.968, 5.4, 15.807], [6.854, 1.273, 24.72], [7.001, 2.065, 20.98], [8.606, 6.85, 26.532], [5.104, 0.16, 25.007], [8.587, 10.448, 22.725], [1.705, 5.017, 22.958], [3.354, 3.996, 24.522], [6.886, 3.642, 22.415], [5.168, 1.142, 21.009], [1.602, 0.161, 25.005], [10.427, 5.439, 21.007], [5.104, 5.411, 25.008], [5.103, 9.29, 26.48], [8.602, 0.161, 25.007], [6.853, 3.995, 24.524], [4.101, 9.947, 15.666], [3.32, 9.126, 22.391], [1.602, 9.291, 26.478], [8.716, 2.736, 22.692], [8.801, 7.909, 22.754], [3.354, 9.245, 24.523], [10.354, 2.746, 26.108], [2.142, 8.721, 19.549], [1.603, 5.411, 25.008], [1.602, 6.85, 26.532], [4.952, 10.449, 22.744], [9.382, 9.253, 19.112], [1.586, 2.578, 22.362], [2.546, 5.126, 19.046], [8.47, 5.193, 22.758], [5.544, 6.335, 19.165], [6.522, 4.219, 18.17], [3.352, 5.054, 20.683], [6.639, 4.21, 16.514], [2.034, 6.776, 18.745], [0.336, 9.325, 18.659], [3.757, 7.982, 20.603], [1.224, 4.139, 18.9], [6.666, 5.316, 19.258], [3.111, 9.32, 17.952], [9.444, 8.464, 20.468], [7.457, 0.602, 16.984], [3.627, 4.607, 17.897], [1.666, 10.245, 23.037], [8.951, 1.706, 14.948], [4.149, 9.047, 16.814], [6.355, 4.642, 20.652], [10.362, 2.618, 20.732], [2.881, 10.398, 20.692], [8.187, 4.092, 16.305], [2.583, 7.146, 13.767], [8.749, 0.168, 19.425], [2.31, 7.003, 15.416], [1.621, 1.477, 20.718], [6.344, 2.695, 16.271], [3.387, 2.309, 20.849], [8.329, 8.652, 18.222], [8.255, 2.072, 16.418]]}, "structure_after_r2SCAN": {"cell_angstrom": [10.5, 10.5, 32.0], "elements": "O O Si O O O O O O O Si O O O Si Si O O Si Si O O Si Si O O Si O Si Si O Si Si Si Si Si O Si Si O Si O Si O O O O O Si O O O O O O Si O O O O O O O Si O O Si O O O O O Hf O O Hf O O O O O Hf Hf Hf O Hf O O O O Hf O O O Hf O O Hf Hf O O O O O O O Hf O O O Hf Hf Hf O O O O O O O O Hf O O O Hf Hf Hf O Hf O Hf O O Hf O O O O Hf Hf Hf O O P O Tc O O O O P O O O O P O O O O O O P O O O O O O Tc Tc O O O Tc", "tags": "01011101001011010000100101111100011100000000010100001111011111011111100021121221221111222221221111221121121221112112212122112112122221121122122111111111111111111111111111111111", "positions_angstrom": [[8.918, 8.432, 8.646], [2.976, 10.128, 12.549], [9.775, 1.052, 7.412], [7.89, 10.282, 10.447], [9.638, 8.268, 11.081], [5.419, 0.694, 11.32], [4.837, 8.443, 8.244], [9.851, 6.574, 13.228], [6.283, 1.078, 8.86], [0.777, 1.049, 6.825], [6.653, 7.979, 12.217], [5.702, 6.305, 5.816], [0.869, 10.441, 11.019], [4.827, 6.613, 10.225], [7.134, 6.383, 6.688], [1.328, 10.249, 12.57], [3.78, 4.45, 5.561], [2.109, 9.531, 5.7], [1.842, 8.138, 6.542], [5.511, 2.351, 8.214], [8.004, 8.422, 13.073], [2.535, 3.349, 7.515], [4.111, 5.93, 6.212], [7.893, 3.918, 10.663], [6.579, 3.515, 7.992], [0.354, 9.064, 13.191], [0.52, 1.279, 10.186], [3.967, 5.029, 12.034], [9.603, 8.102, 12.694], [8.414, 8.76, 10.133], [4.159, 5.885, 7.835], [8.142, 3.76, 7.714], [2.794, 3.078, 9.084], [0.77, 2.577, 12.719], [2.491, 4.536, 11.583], [10.193, 5.131, 12.555], [8.94, 2.442, 7.113], [2.239, 0.499, 6.398], [9.228, 8.556, 7.056], [8.087, 7.658, 6.286], [5.133, 6.892, 8.679], [8.111, 5.044, 6.689], [3.501, 2.99, 6.25], [4.367, 2.756, 9.283], [4.866, 2.257, 6.74], [10.489, 2.355, 11.288], [2.849, 6.98, 5.893], [6.42, 4.603, 10.805], [3.508, 9.333, 8.574], [3.264, 0.193, 7.68], [6.653, 6.576, 8.23], [2.259, 8.384, 8.111], [7.135, 7.9, 10.649], [1.157, 5.43, 11.877], [2.262, 3.128, 12.369], [4.325, 9.982, 11.599], [0.204, 7.961, 6.598], [2.45, 4.361, 9.977], [7.534, 2.332, 10.896], [6.113, 6.491, 12.573], [5.321, 8.906, 12.318], [0.937, 1.118, 13.403], [8.663, 4.085, 9.225], [6.774, 0.969, 10.426], [3.653, 9.638, 10.149], [8.899, 4.692, 11.678], [5.342, 5.638, 11.419], [1.885, 1.834, 9.542], [10.471, 3.785, 13.486], [9.102, 10.183, 6.803], [2.8, 1.732, 5.468], [9.939, 0.973, 9.032], [10.457, 7.88, 26.392], [5.255, 2.554, 22.85], [9.751, 1.969, 17.203], [6.957, 2.632, 26.395], [5.398, 0.813, 19.356], [1.71, 3.925, 26.766], [3.457, 1.157, 25.005], [5.111, 7.807, 23.054], [10.456, 9.132, 24.809], [3.457, 2.631, 26.392], [8.946, 1.198, 21.518], [10.542, 9.048, 22.717], [0.342, 0.12, 21.391], [8.923, 6.448, 21.459], [8.707, 1.486, 26.819], [3.457, 6.408, 25.007], [6.958, 6.407, 25.006], [8.706, 9.175, 26.767], [8.708, 5.295, 25.294], [5.082, 5.073, 23.106], [10.458, 6.409, 25.003], [1.706, 1.484, 26.817], [5.111, 6.428, 21.524], [1.684, 1.592, 19.422], [3.93, 7.458, 16.59], [10.544, 3.913, 22.628], [3.457, 7.881, 26.394], [5.207, 1.485, 26.818], [1.189, 7.801, 15.87], [1.54, 8.066, 21.865], [10.457, 1.158, 25.006], [6.699, 9.845, 21.024], [6.066, 5.294, 16.288], [5.208, 6.735, 26.819], [6.757, 10.036, 18.79], [6.956, 9.13, 24.81], [10.456, 3.882, 24.812], [6.967, 7.129, 21.561], [6.984, 8.764, 22.716], [3.475, 3.665, 22.728], [6.958, 7.88, 26.394], [8.188, 5.768, 19.605], [5.602, 8.811, 17.797], [5.203, 3.926, 26.767], [8.704, 3.927, 26.769], [2.292, 5.316, 15.57], [6.957, 1.158, 25.007], [7.139, 2.032, 21.222], [8.71, 6.734, 26.819], [5.207, 0.044, 25.294], [8.693, 10.34, 23.022], [1.814, 4.886, 23.228], [3.457, 3.881, 24.809], [7.013, 3.557, 22.699], [5.367, 1.035, 21.302], [1.706, 0.045, 25.291], [10.503, 5.318, 21.276], [5.207, 5.295, 25.294], [5.206, 9.175, 26.767], [8.706, 0.046, 25.294], [6.957, 3.88, 24.811], [4.136, 9.933, 15.988], [3.405, 8.998, 22.679], [1.705, 9.176, 26.765], [8.832, 2.618, 22.964], [8.907, 7.786, 23.047], [3.457, 9.13, 24.809], [10.457, 2.631, 26.395], [2.225, 8.565, 19.79], [1.706, 5.295, 25.294], [1.706, 6.735, 26.819], [5.023, 10.335, 22.992], [9.467, 9.173, 19.395], [1.676, 2.464, 22.642], [2.665, 5.002, 19.275], [8.576, 5.09, 23.029], [5.628, 6.213, 19.433], [6.686, 4.095, 18.48], [3.491, 4.883, 20.912], [6.764, 4.134, 16.806], [2.114, 6.64, 18.994], [0.422, 9.175, 18.948], [3.834, 7.87, 20.895], [1.326, 4.037, 19.185], [6.776, 5.223, 19.531], [3.214, 9.151, 18.242], [9.506, 8.408, 20.774], [7.515, 0.529, 17.206], [3.692, 4.508, 18.072], [1.774, 10.154, 23.315], [8.547, 1.555, 14.82], [4.239, 8.957, 17.062], [6.487, 4.578, 20.949], [10.49, 2.475, 21.018], [2.85, 10.258, 20.957], [8.303, 3.937, 16.55], [2.915, 7.319, 13.796], [8.904, 0.122, 19.659], [2.565, 6.966, 15.394], [1.723, 1.369, 21.055], [6.363, 2.669, 16.51], [3.48, 2.124, 21.186], [8.4, 8.559, 18.537], [8.273, 1.942, 16.41]]}, "run_times": ["melt and quench of 2 cells with the learned potential PET-MAD, 64 runs (176 atoms): 3,109 to 8,227 s each on 4 vCPUs (AMD EPYC, Intel Xeon).", "r²SCAN relaxation, 126 runs (176 atoms): 161 to 2,006 s each on 16 vCPUs (AMD EPYC, Intel Xeon).", "HSE06 single point, 3 runs (176 atoms): 823 to 1,023 s each on 16 vCPUs (AMD EPYC)."]}